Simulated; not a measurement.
{"formula": "Ba4Pd2Au", "space_group": "I-42d", "property": "Mössbauer parameters", "of": {"nucleus": "197Au"}, "method": {"name": "r²SCAN", "program": "dft", "known_error": "Those of linear gold(I) were 11 to 38% too small, and those of square-planar gold(III) up to 1.9 mm/s off, most of all where the measured one is near zero."}, "notes": ["Spin–orbit coupling is left out, which can move the gradients at and beside Au. In our tests it moved some heavy elements' by next to nothing, and Bi's in Bi₂Se₃ by over half.", "The line was fitted to shifts from −1.47 to +2.45 mm/s, so one outside that range may be further off."], "values": {"sites": {"Au": {"isomer_shift_mm_per_s": null, "quadrupole_splitting_mm_per_s": -1.34, "Vzz_1e21_V_per_m2": -12.7, "asymmetry": 0, "Vzz_axis": "along c"}}}, "structure": {"cell": {"a": 9.938, "c": 9.821}, "sites": [["Ba", "16e", 0.0645, 0.184, 0.3172], ["Pd", "8d", 0.3706, 0.25, 0.125], ["Au", "4a", 0, 0, 0]], "relaxed_in": "r²SCAN", "starting_structure": "a calculated one from the Alexandria database"}, "ground_state": {"method": "r²SCAN", "program": "dft", "energy_above_hull_meV_per_atom": 13, "magnetic_order": "none"}, "notes_on_the_results": {"notes": ["The parameters are for atoms at rest. Velocities are for the γ ray of 77.3 keV. The splitting has the sign of eQVzz, for the ground level's tabulated quadrupole moment Q of +547 mb (Stone, IAEA, INDC(NDS)-0833, 2021).", "At Au the isomer shift comes out as +8.13 mm/s.", "By Löwdin's projections in the DFT code, Au's d orbitals hold 9.71 electrons, and dxy + dx²−y² − (dxz + dyz)/2 − dz² is −0.02, with z along the axis of Vzz. These counts move charge from anions to cations, so they compare only between sites with like neighbours, and to about 0.03 electron. A positive imbalance makes Vzz more positive, but uneven p orbitals, which aren't counted, often outweigh it.", "The isomer shift is against a source in Pt, from the density at the nucleus by a straight line that is fitted to the measured shifts of 12 sites. It misses those by nearly a fifth of their range, so the shift isn't given as a value."]}, "run_times": {"this_property": ["r²SCAN single point with electric field gradients (14 atoms, 8×8×8 k-mesh): 5.3 min on 4 vCPUs (Intel Xeon).", "r²SCAN single point with electric field gradients on a coarser k-mesh as a check (14 atoms, 192 k-points): 78 s on 4 vCPUs (Intel Xeon).", "r²SCAN single point (14 atoms, 192 k-points): 67 s on 4 vCPUs (AMD EPYC).", "Together these used 31 vCPU-minutes."]}}